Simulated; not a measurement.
{"formula": "SrVO2(SeO3)F", "space_group": "Pbca", "property": "point defect", "of": {"defect": "Cl on O's site", "site": ["O", "8c", 0.1284, 0.6122, 0.391]}, "method": {"name": "r²SCAN supercell at one k-point, searched from several starting structures in PBEsol, relaxed in VASP, given its energies by single points in our DFT code, corrected for its size, and set against HSE06's band edges", "program": "VASP 6.6.1 for the supercells' structures, with our DFT code for their energies, our DFT code for the band edges and the permittivity, our DFT code for the search for higher spins, and pydefect 0.10.1 for the correction", "known_error": "Twenty donors' levels were 0.15 eV from measured ones on average, but the seven deeper than 0.1 eV were 0.4 off and the worst 1.4; formation energies were 0.5 eV off for Schottky and Frenkel pairs, nearly all in halides, and a like calculation of neutral oxygen vacancies was 0.8 eV off. All those tests but the oxygen vacancies' had VASP's energies for the supercells, and not our DFT code's. For those energies the cells weren't relaxed again in our DFT code, which would usually change the energies only slightly. A capture's relaxation and emission peak are more sensitive to that."}, "notes": ["The remaining notes are on the crystal's structure and ground state.", "In our tests on thirteen oxides of pentavalent V, the gap in r²SCAN was from 13% narrower than the measured one to 30% wider, and more often wider."], "caution": "Some of these results are doubtful; see the notes after them.", "values": {"host_band_gap_eV": 4.49, "stable_charges": [1, 0, -1], "transition_levels": [{"charges": "+1/0", "above_valence_band_eV": 3.1, "below_conduction_band_eV": 1.38}, {"charges": "0/-1", "above_valence_band_eV": 3.55, "below_conduction_band_eV": 0.93}], "formation_energy_with_fermi_level_at_valence_band_top_eV": {"+1": -0.92, "0": 2.19, "-1": 5.74}, "formation_energy_with_fermi_level_in_mid_gap_eV": 1.32, "growth_for_these_energies": {"favours_the_defect": "most", "chemical_potentials_from_elements_at_0_K_eV": {"Cl": -1.2, "O": -1.25}, "in_equilibrium_with": ["Cl₂ gas at 1000 K and 1 bar", "elemental Se", "solid SrF₂ from the Materials Project", "solid SrV₂O₆ from the Materials Project"]}, "unpaired_electrons": {"+1": 0, "0": 1, "-1": 0}, "capture_of_a_carrier": {"charge_before": 0, "captures": "hole", "zero_phonon_line_eV": 3.1, "relaxation_energy_eV": 1.45, "mean_phonon_energy_meV": 46, "huang_rhys_factor": 31.7, "classical_barrier_to_nonradiative_capture_eV": 0.47, "emission_peak_if_radiative_eV": 1.65, "emission_width_at_300_K_eV": 0.72}}, "structure": {"cell": {"a": 8.033, "b": 12.888, "c": 9.806}, "sites": [["Sr", "8c", 0.136, 0.1792, 0.2341], ["V", "8c", 0.0862, 0.5962, 0.9511], ["Se", "8c", 0.1707, 0.5915, 0.5542], ["O", "8c", 0.0484, 0.0158, 0.373], ["O", "8c", 0.1284, 0.6122, 0.391], ["O", "8c", 0.1363, 0.1545, 0.5692], ["O", "8c", 0.1859, 0.6684, 0.8428], ["O", "8c", 0.2288, 0.0387, 0.0575], ["F", "8c", 0.0982, 0.7011, 0.1061]], "relaxed_in": "r²SCAN", "starting_structure": "a measured one from the Crystallography Open Database"}, "ground_state": {"method": "r²SCAN", "program": "our DFT code", "energy_above_hull_meV_per_atom": 0, "magnetic_order": "none"}, "notes_on_the_results": {"notes": ["Charges from +1 to −1 were calculated, in a supercell of 144 atoms whose images lie 12.7 Å apart. There, at one mean-value k-point, away from Γ, VASP relaxed 13 defect structures with PBEsol, and then, with r²SCAN, the best at each charge that the defect held. A relaxation stops, often at its first step in the second functional, once it is predicted to gain under 4 meV more in the first or 8 meV in the second, and that gain is counted. One that runs out of steps may have up to 50 meV left. The size correction (after Kumagai and Oba) uses a static permittivity of 7.0 to 12.9 by axis. Of three sites it is on the one that is lowest at a charge of +1, by 0.39 and 0.50 eV in PBEsol. Its other charges were started only there, and on another site its levels may differ. Of the five sites that O has, only three were calculated.", "Aligned by the mean electrostatic potential, HSE06's valence-band top lies 0.66 eV below r²SCAN's, and its conduction-band bottom 0.56 eV above r²SCAN's, whose gap is 3.27 eV with the supercell's settings. Unless it is said below, a deep level stays put while those edges move, so its depth changes by that edge's shift.", "The formation energies and levels are from single points in our DFT code with r²SCAN, at the same k-point, on the structures that VASP relaxed: the perfect cell's and the defect's at charges of +1, 0 and −1. The elements' energies are our DFT code's too, as the chemical potentials are. The structures, the spins, the orbitals that decide which states count and the relaxation that follows a capture are VASP's. So are r²SCAN's own gap and band edges above, and the energy by which the perfect crystal traps a carrier, which therefore compares only roughly with the energies here.", "At a charge of +1, it has 1 Se at 2.29 Å and 2 Sr at 2.88 to 2.94 Å, where O had 1 Se at 1.66 Å and 2 Sr at 2.59 Å, and lies 0.4 Å off the site. At a charge of 0, with one unpaired electron and 51% of the atoms' spin on one Se, it has 2 Se at 2.71 to 3.27 Å, 2 Sr at 2.78 Å, 6 O at 2.89 to 3.20 Å, 1 F at 3.10 Å and 1 V at 3.58 Å, where O had 1 Se at 1.66 Å, 2 Sr at 2.59 Å, 5 O at 2.63 to 3.06 Å, 1 F at 3.03 Å and 1 V at 3.58 Å, and lies 0.4 Å off the site, and one Se atom has moved 1.0 Å away from the defect's site. At a charge of −1, it has 2 Sr at 2.73 Å, 6 O at 2.82 to 3.24 Å, 2 Se at 3.07 to 3.20 Å and 1 F at 3.12 Å, where O had 1 Se at 1.66 Å, 2 Sr at 2.59 Å, 5 O at 2.63 to 3.06 Å and 1 F at 3.03 Å, and lies 0.4 Å off the site, and one Se atom has moved 1.3 Å away from the defect's site.", "Where a closed shell's last filled and first empty orbitals lay close in energy and were at least partly localised, our DFT code relaxed it in r²SCAN both without spin and as a triplet. For the charge of −1, where they lay 0.55 eV apart, the triplet lies 0.30 eV higher than the closed shell. No state with opposed spins and no net moment was sought.", "At a charge of 0 the defect can capture a hole from the valence-band top, which frees 3.10 eV. The atoms then move, by 5.5 amu^½ Å in mass-weighted distance, and give 1.45 eV to phonons, so the emission peaks at 1.65 eV. Of that relaxation, 0.27 eV is the correction for the cell's size, mostly for the ions' polarisation beyond it. The motion and its forces are only those within the cell. By the forces that set off that motion, the phonons' mean energy is 46 meV, and so the Huang–Rhys factor is 32. That makes the band 0.61 eV wide at half its height in the cold, and 0.72 eV at 300 K. The two states' parabolas cross 0.47 eV up, which is the classical barrier to capture without light. Any error in HSE06's gap passes into these energies. Stiff modes rule the phonons' mean energy, so the Huang–Rhys factor is a lower bound. The hole is taken from its band's edge, though by this method it first traps itself in this crystal, by 0.69 eV, which would lower the zero-phonon line by as much. In our tests in GaN, this method's emission peaks were 0.15 to 0.9 eV too low.", "Cl₂, F₂ and O₂ are taken as no richer than at 1000 K and 1 bar, and all else is at 0 K. With the Fermi level less than 0.92 eV above the valence-band top its energy is below zero, so it would form until it had pushed the Fermi level back. The supercell's shape and volume were held, and the strain around this Cl reaches its images, so the formation energies may be too high or too low.", "By this method, the last electron at a charge of −1 is bound hardly more deeply, if at all, than one that traps itself in the perfect crystal, which gains 0.97 eV with its self-interaction avoided. So it may belong or pass to the host, and that charge may not be stable. Only the nearest neighbours are listed, so longer bonds may be left out. In such a compound of V, HSE06's gap may be too wide as well as too narrow, and the levels' depths err with it. The edges' error also passes into the formation energies of charged states, and of those with a shallow or localised carrier."]}, "run_times": {"this_property": ["Our DFT code, r²SCAN single point (72 atoms, 12 k-points): 19 s on 16 vCPUs (AMD EPYC).", "Our DFT code, HSE06 single point with band energies (72 atoms, 4 k-points, bands at 1 k-point): 4.0 min on 32 vCPUs (AMD EPYC).", "Our DFT code, r²SCAN single point with band energies (72 atoms, 24 k-points, bands at 4 k-points): 27 s on 16 vCPUs (AMD EPYC).", "Our DFT code, r²SCAN DFPT Γ-point phonons, permittivity and Born charges with their ground state (72 atoms, 12 k-points, further k-points of its own for the field's response): 7.2 min on 16 vCPUs (AMD EPYC).", "pydefect, finite-size charge corrections, 15 runs: 2 to 5 s each on 4 vCPUs (AMD EPYC), summing to 51 s.", "Our DFT code, r²SCAN relaxation of a supercell's atoms, to compare its spins (144 atoms, 1 k-point, 4 steps): 13 min on 4 vCPUs (Intel Xeon).", "Our DFT code, r²SCAN relaxation of a supercell's atoms, to compare its spins (144 atoms, 1 k-point, spin-polarised, 15 steps): 18 min on 16 vCPUs (Intel Xeon).", "Our DFT code, r²SCAN single point, 4 runs (144 atoms, 1 k-point): from 1.9 min to 7.8 min (spin-polarised) on 4 vCPUs (Intel Xeon), summing to 18 min.", "Its runs, timed or not, include those on the perfect crystal, and any on an element, but not those behind its hull of competing phases."]}}